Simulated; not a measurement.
{"formula": "Ba4PdO6", "space_group": "R-3c", "property": "Seebeck coefficient against doping and temperature", "of": {"carriers": "holes"}, "method": {"name": "Boltzmann equation at a constant relaxation time, on HSE06's bands with spin–orbit coupling, as our own script fitted them to its levels and r²SCAN's", "program": "The DFT code and BoltzTraP2 26.3.1", "known_error": "In our only tests with gaps over 1 eV in r²SCAN, on three oxides and TiCoSb, whose gaps reach 2.2 eV, it fell short of all 14 measured coefficients, typically by a third."}, "notes": ["BoltzTraP2 interpolated the bands from 102 k-points that symmetry leaves distinct, and misses further points near the edges by about 2 meV.", "Each mass is that of one parabolic band with as many holes and the same conductivity or Seebeck coefficient.", "The values without an axis are for grains of all orientations side by side.", "While one sign of carrier conducts, the coefficient depends on how the relaxation time changes with energy, and not on its length. The second set of values has scattering in proportion to the density of states, which in doped crystals missed measurements by more, nearly always falling short, and sometimes had the wrong sign.", "The highest power factor is sought among the dopings of 10¹⁷ to 10²¹ per cm³ that give the coefficient the carriers' own sign, and leave the Fermi level within 0.5 eV of the gap.", "Doping only moves the Fermi level in the static crystal's bands, which is crude at 10²¹ per cm³. Phonon drag and polarons are left out, and whether the crystal can be so doped or so heated isn't calculated.", "The remaining notes are on the crystal's structure and ground state.", "In our tests on compounds of Rh, Ir, Pd, Pt or Au with oxygen or a halogen, the gap in r²SCAN was typically 30 to 50% narrower than HSE06's, which may itself be too wide."], "values": {"net_doping_per_cm3": [1e+18, 1e+19, 1e+20, 1e+21], "seebeck_coefficient_microvolt_per_K": {"300 K": [534, 337, 154, 53], "600 K": [632, 434, 243, 100], "900 K": [703, 505, 311, 144]}, "seebeck_coefficient_with_scattering_by_density_of_states_microvolt_per_K": {"300 K": [479, 284, 108, 6], "600 K": [566, 368, 176, 21], "900 K": [625, 427, 231, 56]}, "seebeck_coefficient_by_axis_microvolt_per_K": {"a": {"300 K": [533, 336, 153, 39], "600 K": [624, 427, 234, 82], "900 K": [689, 491, 296, 127]}, "c": {"300 K": [535, 338, 154, 69], "600 K": [642, 444, 255, 119], "900 K": [719, 521, 327, 161]}}, "conductivity_over_relaxation_time_1e18_per_ohm_m_s": {"300 K": [0.02, 0.2, 1.9, 14], "600 K": [0.017, 0.17, 1.6, 11], "900 K": [0.012, 0.12, 1.2, 9.0]}, "conductivity_over_relaxation_time_by_axis_1e18_per_ohm_m_s": {"a": {"300 K": [0.017, 0.17, 1.6, 11], "600 K": [0.014, 0.14, 1.3, 8.8], "900 K": [0.0099, 0.099, 0.95, 6.7]}, "c": {"300 K": [0.025, 0.25, 2.4, 19], "600 K": [0.022, 0.22, 2.1, 17], "900 K": [0.017, 0.17, 1.7, 14]}}, "fermi_level_below_the_valence_band_top_eV": {"300 K": [-0.1, -0.03, 0.04, 0.21], "600 K": [-0.25, -0.13, 0.0, 0.18], "900 K": [-0.45, -0.27, -0.08, 0.13]}, "conductivity_mass_in_electron_masses": {"300 K": [1.4, 1.4, 1.5, 2.1], "600 K": [1.7, 1.7, 1.8, 2.5], "900 K": [2.3, 2.3, 2.4, 3.1]}, "seebeck_mass_in_electron_masses": {"300 K": [1.4, 1.4, 1.4, 1.8], "600 K": [1.5, 1.5, 1.5, 1.8], "900 K": [1.7, 1.7, 1.7, 1.9]}, "highest_power_factor_over_relaxation_time_1e10_W_per_m_K2_s": {"300 K": 4.5, "600 K": 12, "900 K": 19}, "doping_at_that_power_factor_per_cm3": {"300 K": 1e+20, "600 K": 5e+20, "900 K": 8e+20}, "seebeck_coefficient_at_that_power_factor_microvolt_per_K": {"300 K": 148, "600 K": 134, "900 K": 158}, "gap_of_these_bands_eV": 2.89}, "structure": {"cell": {"a": 10.224, "c": 12.706}, "sites": [["Ba", "6a", 0, 0, 0.25], ["Ba", "18e", 0.3698, 0, 0.25], ["Pd", "6b", 0, 0, 0], ["O", "36f", 0.0216, 0.1766, 0.4058]], "relaxed_in": "r²SCAN", "starting_structure": "a calculated one from the Materials Project"}, "ground_state": {"method": "r²SCAN", "program": "dft", "energy_above_hull_meV_per_atom": 0, "magnetic_order": "none"}, "notes_on_the_results": {"notes": ["The bands are r²SCAN's, corrected by a fit to HSE06's own levels at 36 k-points. Near the edges the fit misses a point that is left out of it by about 8 meV, on average.", "The bands have a gap of 2.89 eV, against a gap of 1.66 eV in r²SCAN with spin–orbit coupling.", "Within 0.3 eV of their top, the valence bands have maxima at Γ (one valley)."]}, "run_times": {"this_property": ["r²SCAN+SOC single point with band energies, 7 runs (22 atoms, 32 k-points): from 13 s (bands at 6 k-points) to 44 s (bands at 52 k-points) on 16 vCPUs (AMD EPYC), summing to 2.7 min.", "Gaussian-process model of a hybrid's correction to the bands, 3 runs: 1 to 2 s each on 4 vCPUs (AMD EPYC), summing to 5 s.", "HSE06+SOC single point with band energies, 5 runs (22 atoms, 3×3×3 k-mesh, bands at 6 k-points, light settings): 2.7 to 4.4 min each on 16 vCPUs, summing to 20 min.", "BoltzTraP2, band interpolation and Boltzmann transport (22 atoms, 18 bands, 102 irreducible k-points): 6 s on 4 vCPUs (AMD EPYC).", "BoltzTraP2, band interpolation and search for valleys (22 atoms, 18 bands, 102 irreducible k-points): 3 s on 4 vCPUs (AMD EPYC).", "Together these used 6.1 vCPU-hours."]}}